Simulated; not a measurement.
{"formula": "La5Bi4Sb", "space_group": "I4/m", "property": "Bader charges", "method": {"name": "r²SCAN+rVV10, with Bader's analysis of the density", "program": "our DFT code", "known_error": "In our tests on over 100 crystals, our DFT code's and VASP's mean charges of an element differed by 0.01 e in the median, and by about 0.3 e at most, in perchlorates, where our DFT code's match a calculation with all the electrons."}, "notes": ["A Bader charge is not an oxidation state: in a salt it's usually smaller, and in an alloy it also counts how the atoms share the space.", "Our own script averages the atoms' charges, and gives any maximum of the density on a bond between two like atoms of a non-metal or metalloid to those atoms.", "Electrons between the atoms, as in an electride, count as an atom's unless the density has a maximum there.", "The values leave out spin–orbit coupling."], "structure": {"cell": {"a": 10.445, "c": 6.606}, "sites": [["La", "2a", 0, 0, 0], ["La", "8h", 0.2026, 0.4008, 0], ["Bi", "8h", 0.0992, 0.6998, 0], ["Sb", "2b", 0, 0, 0.5]], "relaxed_in": "r²SCAN+rVV10", "starting_structure": "a calculated one from the Alexandria database"}, "values": {"mean_charges_e": {"La": 1.57, "Bi": -1.55, "Sb": -1.64}, "mean_basin_volumes_Å3": {"La": 25.1, "Bi": 47.2, "Sb": 46.2}}, "ground_state": {"method": "r²SCAN+rVV10", "program": "our DFT code", "energy_above_hull_meV_per_atom": 1, "magnetic_order": "none"}, "notes_on_the_results": {"notes": ["The remaining notes are on the crystal's structure and ground state.", "Spin–orbit coupling takes the ground state's density of states at the Fermi level from 0.07 to 0.16 per eV per atom."]}, "run_times": {"this_property": ["Our DFT code, r²SCAN+rVV10 single point with Bader charges (10 atoms, 256 k-points): 17 s on 16 vCPUs (AMD EPYC)."]}}